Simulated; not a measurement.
{"material": "GaN with Sr on 16.7% of the cation sites and Zr on 16.7% of the cation sites, stress-free", "series": ["GaN with 8 X on cation sites and 8 Zr on cation sites, in a cell of 48 formula units, stress-free: the element X changes", "GaN with 8 Sr on cation sites and 8 X on cation sites, in a cell of 48 formula units, stress-free: the element X changes", "GaN with n Sr on cation sites and n Zr on cation sites, in a cell of 48 formula units, stress-free: the number n changes"], "method": "Plane-wave PAW DFT in our DFT code, with static nuclei, in a neutral periodic cell of 48 formula units, Ga32Sr8Zr8N48. Structures were searched with the learned potential PET-MAD, which also proposed the steps, and relaxed on r²SCAN+rVV10's forces at the k-point (¼, ¼, ¼). Values in r²SCAN, PBEsol and LDA are each relaxed again in that functional, on its own lattice, and HSE06's are single points on the r²SCAN+rVV10 structures. Energies, gaps and charges are taken on four k-points that include Γ, after a search for lower electronic states, which also tries spin in the main method, and in the others if the gap is narrow. A gap is between the last filled and the first empty level there, a defect's included. The smooth cutoff is centred at 570 eV, or 510 eV in HSE06. The cell's size and c/a are free, and it keeps its hexagonal or cubic shape. The cations are in one fixed quasi-random arrangement. Coordinations are Hoppe's effective ones, with their weighted bond lengths. Rock salt and zinc blende have a quasi-random arrangement of their own. Two cells' levels are lined up by the mean electrostatic potential at their N atoms. There is no vibrational, surface or interface energy.", "known_errors": ["The checks against measurements give mean differences, for r²SCAN+rVV10 unless another method is named. Our marks were set beforehand. A value's is in brackets, and changes between compositions or stresses have to be within 50% of their size, with 80% going the right way.", "The lattice constant a, against AlScN and GaScN films: 0.8% off on 13 values (mark 1%); the changes are 31% off; 9 of 9 go the right way. This met our marks.", "The ratio c/a, against AlScN, AlBN, GaScN and ZnMgO films: 0.9% off on 20 values (mark 1.5%); the changes are 33% off; 12 of 12 go the right way. This met our marks.", "The HSE06 gap, against AlScN, AlBN, AlYN and ZnMgO films: 12% off on 13 values (mark 10%); the changes are 39% off; 7 of 8 go the right way. This missed our marks.", "The dopant's share past which rock salt is lower than wurtzite, against where it first appears in films: 33% off on 4 values (mark 25%). This missed our marks. It's 49% against 35 to 40% in AlScN, 37% against 58% in ZnMgO, and 19% against 30% in AlCrN.", "Other dopants weren't checked, nor the effects of vacancies or strain.", "VASP's r²SCAN+rVV10 differs by 1% on 7 energies (of 339 meV per formula unit on average).", "In undoped crystals, on 33 energies (of 350 meV per formula unit on average), the differences from the RPA are 3% for r²SCAN+rVV10, 5% for r²SCAN, 9% for PBEsol, 6% for LDA and 4% for HSE06.", "A doped cell's stress-free phases are searched twice, the second time harder. So a lower form may remain.", "Another quasi-random arrangement of the dopants changed 36 energies between phases by 5% on average, and 27 meV per formula unit at most."], "phases": {"wurtzite": {"search": "PET-MAD relaxed 27 starts, of which 0 kept this phase, and r²SCAN+rVV10 refined 2.", "not_found": "In r²SCAN+rVV10 it had 1 of its 24 columns turn over. It ended with a mean buckling of 0.61 Å, 0 columns flat, and its atoms 0.23 Å rms sideways from their sites. That end lies at -47.4 meV per formula unit from the zinc blende phase."}, "rock salt": {"search": "PET-MAD relaxed 27 starts, of which 0 kept this phase, and r²SCAN+rVV10 refined 2.", "not_found": "In r²SCAN+rVV10 it distorted past our own limit of 0.40 Å rms. It ended 0.89 Å rms from that lattice's sites. That end lies at +197.1 meV per formula unit from the zinc blende phase."}, "zinc blende": {"search": "PET-MAD relaxed 51 starts, of which 51 kept this phase, and r²SCAN+rVV10 refined 2.", "r²SCAN+rVV10": {"a_A": 4.736, "volume_per_cation_site_A3": 26.55, "by_element": {"Ga": {"coordination": 3.9, "bond_A": 1.968, "bader_charge_e": 1.6}, "Zr": {"coordination": 4.0, "bond_A": 2.081, "bader_charge_e": 2.26}, "Sr": {"coordination": 4.0, "bond_A": 2.431, "bader_charge_e": 1.45}, "N": {"coordination": 3.4, "bond_A": 1.996, "bader_charge_e": -1.68}}}, "r²SCAN": {"a_A": 4.751}, "PBEsol": {"a_A": 4.736}, "LDA": {"a_A": 4.691}, "gap_eV": {"r²SCAN+rVV10": 1.62, "r²SCAN": 1.67, "PBEsol": 1.22, "LDA": 1.33, "HSE06": 2.41}}}, "r²SCAN+rVV10_structure_of_the_wurtzite_start's_end": {"cell_A": [[10.135, 0.0, 0.0], [0.0, 11.703, 0.0], [0.0, 0.0, 10.819]], "fractional_positions": {"Ga": "0.9994 0.0109 0.9930; 0.1692 0.2439 0.0076; 0.9987 0.1513 0.2442; 0.9942 0.0078 0.5025; 0.1509 0.2535 0.4944; 0.9934 0.1737 0.7456; 0.1530 0.4217 0.6795; 0.9822 0.6728 0.2628; 0.1584 0.9288 0.2594; 0.9801 0.5033 0.5049; 0.9888 0.6691 0.7382; 0.1537 0.9133 0.7486; 0.3305 0.1612 0.2592; 0.5106 0.4064 0.2626; 0.5110 0.2524 0.4945; 0.3328 0.4984 0.0360; 0.5047 0.7317 0.9988; 0.5173 0.9212 0.2660; 0.5208 0.7518 0.5023; 0.5151 0.8972 0.7461; 0.8358 0.2482 0.9845; 0.6739 0.1573 0.2618; 0.6777 0.9977 0.5044; 0.8345 0.2454 0.5015; 0.6707 0.1675 0.7341; 0.8333 0.4134 0.7419; 0.6594 0.4924 0.9993; 0.8356 0.9214 0.2640; 0.6796 0.4992 0.5040; 0.8287 0.7571 0.5122; 0.6724 0.6613 0.7400; 0.8426 0.9302 0.7426", "Sr": "0.1588 0.3975 0.2450; 0.3421 0.9864 0.9998; 0.3462 0.0073 0.4953; 0.3198 0.1567 0.7402; 0.5069 0.4143 0.7574; 0.3304 0.6892 0.7689; 0.6655 0.0127 0.9920; 0.8112 0.7615 0.9753", "Zr": "0.9983 0.4957 0.9873; 0.1428 0.7525 0.0205; 0.1528 0.7543 0.4887; 0.5046 0.2567 0.0164; 0.3423 0.6776 0.2385; 0.3362 0.4988 0.4853; 0.8282 0.4071 0.2454; 0.6752 0.6661 0.2552", "N": "0.9946 0.9936 0.1848; 0.1648 0.2019 0.1802; 0.9934 0.1675 0.4295; 0.1450 0.4270 0.4686; 0.0062 0.0132 0.6826; 0.1303 0.2628 0.6709; 0.0058 0.1766 0.9325; 0.1736 0.4141 0.0002; 0.9651 0.5223 0.1794; 0.1487 0.7539 0.2194; 0.9780 0.6609 0.4433; 0.1349 0.9182 0.4343; 0.9892 0.5055 0.6908; 0.1267 0.7619 0.6721; 0.0163 0.6557 0.9184; 0.1379 0.9036 0.9346; 0.3412 0.9919 0.2368; 0.5087 0.2424 0.2131; 0.3262 0.2165 0.4295; 0.5243 0.4174 0.4437; 0.3341 0.9483 0.7166; 0.5188 0.2300 0.6635; 0.3380 0.1906 0.9570; 0.4878 0.4246 0.9862; 0.3617 0.5054 0.2272; 0.5181 0.7608 0.1888; 0.3436 0.6791 0.4384; 0.5405 0.9006 0.4385; 0.3140 0.5010 0.6679; 0.5328 0.7465 0.6726; 0.3227 0.6663 0.0148; 0.5227 0.8692 0.9203; 0.6752 0.0004 0.2155; 0.8366 0.2380 0.1764; 0.6759 0.1644 0.4402; 0.8348 0.4108 0.4382; 0.6736 0.0002 0.6881; 0.8340 0.2519 0.6831; 0.6679 0.2059 0.9130; 0.8230 0.4130 0.9337; 0.6630 0.4927 0.1885; 0.8342 0.7612 0.2089; 0.6784 0.6617 0.4444; 0.8397 0.9182 0.4495; 0.7003 0.5102 0.6759; 0.8318 0.7570 0.6970; 0.6309 0.6325 0.9194; 0.8577 0.9471 0.9131"}}, "run_times": ["one phase's search with PET-MAD, and its r²SCAN+rVV10 relaxations in our DFT code, 6 runs (96 atoms): 203 to 994 s each on 8 vCPUs (AMD EPYC, Intel Xeon).", "r²SCAN+rVV10 single points in our DFT code, with a search for lower electronic states and Bader charges (96 atoms): 517 s on 8 vCPUs (AMD EPYC).", "the phases, bands and saddle relaxed again in r²SCAN, in our DFT code, with steps from PET-MAD (96 atoms): 159 s on 8 vCPUs (Intel Xeon).", "r²SCAN single points in our DFT code, with a search for lower electronic states (96 atoms): 75 s on 8 vCPUs (AMD EPYC).", "the phases, bands and saddle relaxed again in PBEsol, in our DFT code, with steps from PET-MAD (96 atoms): 107 s on 8 vCPUs (Intel Xeon).", "PBEsol single points in our DFT code, with a search for lower electronic states (96 atoms): 48 s on 8 vCPUs (Intel Xeon).", "the phases, bands and saddle relaxed again in LDA, in our DFT code, with steps from PET-MAD (96 atoms): 102 s on 8 vCPUs (Intel Xeon).", "LDA single points in our DFT code, with a search for lower electronic states (96 atoms): 31 s on 8 vCPUs (AMD EPYC).", "HSE06 single points in our DFT code, with a search for lower electronic states (96 atoms): 13 s on one H100."]}